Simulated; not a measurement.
{"title": "Re dissolved in Zr", "series": ["Guests in Zr, on the host's site", "Re in elemental metals, on the host's site"], "method": "Plane-wave PAW DFT in our DFT code, in a neutral periodic cell of the ideal crystal, of fixed size, at 0 K, with no zero-point energy or spin–orbit coupling. The learned potential PET-MAD-S 1.6 proposed starting structures, and gives none of the values. r²SCAN relaxed them with quicker settings: a 2×2×2 k-mesh, a smearing of 0.2 eV, coarser grids, larger cores for a host's late metals, and plane waves that fade out around 390 eV. r²SCAN's energies are single points at those structures, on a 5×5×4 mesh (interpolated from a coarser one) with that cutoff at 450 eV and a search for lower electronic and magnetic states, and are extrapolated from a smearing of 0.1 eV to none. PBEsol, RPBE and optB86b-vdW gave single points on the coarse mesh, with spin only where r²SCAN has moments and with those structures stretched to each one's own lattice, and take r²SCAN's correction for the mesh.", "definitions": "A solution energy is that of putting one guest atom in the crystal, and is positive where that costs energy. The guest comes from hexagonal close-packed Re. A removed host atom joins the host. A relaxation volume is by how much the defect would swell the crystal at a fixed shape (which the bulk modulus also assumes), from the cell's pressure. The strain energy is roughly what that swelling would take off the solution energy, and hasn't been taken off. A route's highest saddle includes the making of any vacancy, and so is its activation energy in equilibrium, along its easiest direction. Routes and sites that aren't listed aren't compared, and may be lower.", "known_errors": "These solution energies haven't been checked against measurements. In metals, solutes' activation energies by vacancies were on average 6% off the measured ones, and their differences 74%. That misses our mark for the differences. In tests, a final mesh 1.6 times as dense moved 9 solution energies by 0.03 eV on average (0.9% of their size, and 0.06 eV at most). Cells of twice the size moved 15 solution energies by 0.05 eV on average (1.4% of their size, and 0.19 eV at most). VASP in our DFT code's place moved 9 solution energies by 0.01 eV on average (0.3% of their size, and 0.03 eV at most).", "host": {"name": "Zr", "structure": "hexagonal close-packed", "space_group": "P6_3/mmc (194)", "r²SCAN lattice constants, Å": [3.245, 3.245, 5.155], "r²SCAN bulk modulus, GPa": 95, "supercell": "96 sites, at least 12.98 Å from their images"}, "sites": {"on the Zr site": {"solution energy, eV": {"r²SCAN": 0.92, "PBEsol": 0.86, "RPBE": 0.89, "optB86b-vdW": 0.79}, "agreement": "r²SCAN, PBEsol, RPBE and optB86b-vdW put it from 0.79 to 0.92 eV, a spread of 14% of r²SCAN's value.", "in r²SCAN": {"guest's nearest atoms' distances, Å": {"Zr": [2.81, 2.81, 2.9, 2.9, 2.9, 2.9, 3.38, 3.39, 3.39, 3.41, 3.55, 3.55]}, "guest's moment, μB": 0.0, "relaxation volume, Å³": -12.1, "those distances in the perfect crystal, Å": {"Zr": [3.19, 3.19, 3.19, 3.19, 3.19, 3.19, 3.24, 3.24, 3.24, 3.24, 3.24, 3.24]}, "guest's distance from the site, Å": 0.57, "largest move of a host atom, Å": 0.36, "strain energy of the fixed cell, eV": 0.02, "atoms around the guest (x y z from it, Å)": "Zr -1.61 -2.30 0.00; Zr 1.62 -2.29 0.00; Zr -1.57 -0.27 2.42; Zr -1.57 -0.27 -2.42; Zr 1.57 -0.27 2.42; Zr 1.57 -0.27 -2.42; Zr -3.34 0.55 0.00; Zr 3.34 0.56 0.00; Zr 1.55 3.02 0.00; Zr -1.55 3.04 0.00"}}}, "compared": {"each route's highest saddle over the guest on its lowest site, eV": {"by vacancies": {"r²SCAN": 3.08, "PBEsol": 2.94, "RPBE": 2.78, "optB86b-vdW": 2.9}}}, "run_times": ["r²SCAN relaxation of the perfect supercell, in our DFT code (96 atoms): 91 s on 16 vCPUs (AMD EPYC).", "r²SCAN single points at the full cutoff, on the fine mesh with a search for lower electronic states, and on the coarse mesh, in our DFT code (96 atoms): 769 s on 16 vCPUs (AMD EPYC).", "single points in PBEsol, RPBE, optB86b-vdW, in our DFT code (96 atoms): 165 s on 8 vCPUs (AMD EPYC).", "relaxations of a reference crystal or molecule in each functional, in our DFT code, 4 runs (2 atoms): 7 to 15 s each on 8 vCPUs (AMD EPYC).", "a search for single sites' forms with the learned potential PET-MAD-S 1.6, which only proposes structures (96 atoms): 58 s on 4 vCPUs (AMD EPYC).", "r²SCAN relaxations of one site, in our DFT code (96 atoms): 499 s on 8 vCPUs (AMD EPYC 9755).", "r²SCAN single points at the full cutoff, on the fine mesh with a search for lower electronic states, and on the coarse mesh, in our DFT code (96 atoms): 37 s on one H100.", "single points in PBEsol, RPBE, optB86b-vdW, in our DFT code (96 atoms): 11 s on one H100."]}